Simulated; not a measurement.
{"formula": "Na2UNbO6", "space_group": "P4mm", "property": "band gap", "method": {"name": "HSE06, without phonons or spin–orbit coupling", "program": "dft", "known_error": "We have no test on such magnets, and in our tests on four magnetic dioxides of actinides HSE06 missed the measured gap by 0.3 eV on average."}, "notes": ["Whether the gap is direct is judged in the zone of the magnetic cell, which is twice as large as the crystal's primitive cell and folds its bands.", "Spin–orbit coupling, which is left out, splits a partly filled f shell, and may change this gap markedly.", "The remaining notes are on the crystal's structure and ground state.", "The ground state's moments on uranium are the spins alone, without the orbital moments that spin–orbit coupling brings. The real moments on uranium, and their order, may be quite different, or they may vanish.", "r²SCAN+U can choose the wrong magnetic order, or give one to a crystal that really has none."], "values": {"band_gap_eV": 3.59, "gap_type": "indirect, but nearly direct", "least_direct_gap_eV": 3.61, "band_gap_with_spin_orbit_eV": null, "sizes_of_the_largest_moments_within_atomic_spheres_μB": {"U": 0.87}}, "structure": {"cell": {"a": 5.771, "c": 4.259}, "sites": [["Na", "2c", 0.5, 0, 0], ["U", "1a", 0, 0, 0.392], ["Nb", "1b", 0.5, 0.5, 0.4422], ["O", "1a", 0, 0, 0.8882], ["O", "1b", 0.5, 0.5, 0.866], ["O", "4d", 0.2614, 0.2614, 0.3576]], "relaxed_in": "r²SCAN+U (U = 1 eV on uranium)", "starting_structure": "a calculated one from the Alexandria database"}, "ground_state": {"method": "r²SCAN+U", "program": "dft", "energy_above_hull_meV_per_atom": 58, "band_gap_eV": 2.42, "band_gap_with_spin_orbit_eV": 2.19, "magnetic_order": "antiferromagnetic"}, "notes_on_the_results": {"notes": ["HSE06 with spin–orbit coupling isn't set up here for magnets. The change that the coupling makes in r²SCAN+U would leave a gap of 3.35 eV, but what it does to this partly filled shell there needn't hold in HSE06."]}, "run_times": {"this_property": ["HSE06 single point with band energies, 2 runs (20 atoms, 36 k-points, bands at 5 k-points, spin-polarised): 3.7 to 5.4 min each on 16 vCPUs (Intel Xeon).", "PBEsol+U single point, 2 runs (20 atoms, 8 k-points, spin-polarised): 9 to 10 s each on 4 vCPUs (Intel Xeon).", "PBEsol+U search for the lowest filling of the orbitals (20 atoms, 8 k-points, spin-polarised, light settings): 23 s on 4 vCPUs (Intel Xeon).", "Together these used 2.5 vCPU-hours."]}}